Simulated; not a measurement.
{"formula": "CoPdO2", "space_group": "R-3m", "property": "the elastic constants, and the bulk, shear and Young's moduli", "method": {"name": "small strains, starting from the crystal as relaxed in optB86b-vdW", "program": "VASP 6.6.1", "run_in": "optB86b-vdW", "as_run": ["VASP strained the relaxed crystal, in optB86b-vdW."], "in_general": "The cell is strained slightly along each independent direction, its atoms are relaxed, and the elastic constants are read from the stresses, in the ground state's own method and magnetic order. The moduli are Hill's means for a dense polycrystal at 0 K. They say how a perfect crystal gives at first, and nothing of when it yields or breaks. Our DFT code, VASP or ABINIT gives the forces and stresses, and our own scripts fit the constants to them. Outside our DFT code they also relax the atoms, and they correct VASP's stress for its cutoff."}, "notes": ["VASP strained the relaxed crystal, in optB86b-vdW."], "structure": {"cell": {"a": 2.834, "c": 17.782}, "sites": [["Co", "3a", 0, 0, 0], ["Pd", "3b", 0, 0, 0.5], ["O", "6c", 0, 0, 0.3874]], "relaxed_in": "optB86b-vdW", "starting_structure": "a calculated one from the Materials Project"}, "values": {"bulk_modulus_in_GPa": 217, "shear_modulus_in_GPa": 88, "Young's_modulus_in_GPa": 233}, "notes_on_the_results": {"notes": ["Elastic constants in GPa (atoms relaxed under strains of about 2%, x along a and y in the plane of a and b): C₁₁ = 324, C₁₂ = 127, C₁₃ = 141, C₃₃ = 546, C₄₄ = 57.8, C₁₄ = −5.1.", "A polycrystal, by Hill's mean: bulk modulus 217 GPa, shear modulus 88.1 GPa, Young's modulus 233 GPa, Poisson's ratio 0.32."]}, "run_times": {"this_calculation": ["The learned potential PET-OMat, finite-difference Hessian to precondition DFT's relaxation, 4 runs (4 atoms): 10 to 11 s each on 4 vCPUs (AMD EPYC), summing to 43 s.", "VASP, optB86b-vdW relaxation in a fixed cell for the elastic constants, 4 runs (4 atoms, 26×26×26 k-mesh): from 2.0 h (3 steps) to 2.7 h (2 steps) on 16 vCPUs, summing to 9.3 h.", "Together these used 148 vCPU-hours."]}}